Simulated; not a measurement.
{"property": "XPS core-level shifts at a defect", "host": "monoclinic ZrO₂", "formula": "ZrO2", "space_group": "P2_1/c", "defect": "Hf on a site of Zr next to Mg on a site of Zr", "symbol": "Hf_Zr–Mg_Zr(-2)", "charge": -2, "series": ["Core-level shifts of Hf in monoclinic ZrO₂", "Core-level shifts of Mg in monoclinic ZrO₂", "Core-level shifts of the host's atoms around a guest on a site of Zr next to Mg on a site of Zr in monoclinic ZrO₂"], "method": "Every value is calculated by DFT, and not measured, in the plane-wave PAW program VASP 6.6.1. The cell has 144 sites, on a lattice from r²SCAN in our DFT code, with one mean-value k-point, a cutoff of 410 eV and the PAW files Hf_sv_GW, Mg_GW, O and Zr_sv. The start is the lowest state of this charge in an earlier search of many sites, shapes and spins, in r²SCAN and HSE06. Its relaxation is in the meta-GGA r²SCAN, as a closed shell. That state's bonds, charges and core levels are used to choose at most three atoms, within 5.5 Å of the defect. On that structure, r²SCAN, the screened hybrid HSE06 and the GGA PBEsol give each one's binding energy as the difference of two total energies (ΔSCF), without and with a whole core hole. Its electron leaves the cell, the valence electrons relax, and the atoms and the other core electrons are held. The hole has no spin, and there is no spin–orbit coupling. Such an energy holds a constant of the PAW file, so only its shift is given, from a reference in the same supercell. Our own code aligns each cell with the perfect one by its far atoms' core levels, and takes out the potential of a charged defect's images, as Kumagai and Oba's point charges (Phys. Rev. B 89, 195205) in the crystal's calculated static permittivity. Bader charges are from critic2, with the smooth valence density summed in the whole density's basins, so they can differ from all-electron ones. The warm-ups start from neutral atoms' density, which in a charged cell draws a harmless warning from VASP's mixer (BRMIX).", "definitions": "A positive shift is to a higher binding energy. It's that between two peaks of one sample, with one Fermi level, in the limit of few defects. A defect that moves the Fermi level also moves all the peaks together, which isn't counted. A charged defect's own potential is counted, with no screening by free carriers or by a nearby defect of the other sign. The initial-state part is from the Kohn–Sham core level in the ground state, and the screening part is the rest, which is negative where the electrons screen the hole better than at the reference. The final state is the one that an SCF with a closed shell reached, and there are no satellites, widths or intensities. Few atoms lie beside a dilute defect, so a shift doesn't show that its peak could be seen. A small v is a vacancy.", "lab_check": "This method missed its lab check, whose mark was a mean miss of 25%. On 36 shifts of a host's atom with one or two known bonds changed, r²SCAN's mean miss was 0.63 eV, or 56% of the measured shifts' mean size (59% in HSE06 and 52% in PBEsol). Of the 34 that were measured at 0.3 eV or more, it gave 33 the right sign and 1 almost no shift, but it gave the smaller shift of Si–H in silicon the wrong sign. All are lines of O, C, Si, Ge or As, so no metal's line was checked, and none was measured at a lone defect in a bulk crystal. They are of the same bond at a surface, at an interface or in a film, where its strain, screening and charge differ. Our shift was too large in 13 of the 14 where our defect was charged (mostly O–H), and too small in 15 of the 22 where it was neutral. On 6 shifts between two forms of a guest, mostly in heavily doped or implanted samples, r²SCAN's mean miss was 2.55 eV (89%), with every sign right. Most of that miss is from two shifts in SiO₂ between forms of opposite charge, which it made about 2.5 times too large.", "known_error": "In our tests in r²SCAN, a cell about twice as large moved 35 shifts at 16 charged defects by a mean 0.02 eV (1.5% of their mean size) and at most 0.08, and 12 shifts at 6 neutral ones by a mean 0.04 eV (6%) and at most 0.15, at a deep defect in silicon. A cutoff of 600 eV with harder PAW files for the light elements moved 20 shifts by a mean 0.01 eV (0.7%). Like atoms' core levels in the perfect cells differ by up to 0.04 eV, and mostly by under 0.01, so a shift of under 0.1 eV means little. Searching 61 defects again, with three times the random moves, found a lower state at 7 of their 183 stable charges (4%).", "notes": ["In our tests on a few gas molecules, this PAW file for Hf, with its frozen core, made Hf 4f shifts from the HfO₂ molecule's line about 0.3 eV (19%) larger than all-electron ΔSCF's in PySCF.", "In our test on one pair of gas molecules, the frozen core of this PAW file for Mg made the Mg 2p shift 13% larger than all-electron ΔSCF's in PySCF."], "lines": [{"line": "Hf 4f", "atom": "Hf1", "which": "the defect's own Hf", "neighbours_in_r²SCAN": "7 O at 2.08 to 2.27 Å", "Bader_charge_in_r²SCAN_e": 2.65, "against": "the line of Hf_Zr(0) in the same crystal", "shift_eV": {"r²SCAN": -0.37, "HSE06": -0.38, "PBEsol": -0.36}, "agreement_between_methods": "The three methods agree on the sign. They span 0.02 eV, or 5% of their mean size.", "parts_in_r²SCAN_eV": {"initial_state": -0.36, "screening": -0.01}, "alignment_and_images_included_in_r²SCAN_eV": -0.41, "reference_sites_in_r²SCAN": [{"neighbours": "7 O at 2.04 to 2.25 Å", "Bader_charge_e": 2.65}]}, {"line": "Mg 2p", "atom": "Mg2", "which": "the defect's own Mg", "neighbours_in_r²SCAN": "7 O at 2.02 to 2.52 Å", "Bader_charge_in_r²SCAN_e": 1.71, "against": "the line of Mg_Zr(-2) in the same crystal", "shift_eV": {"r²SCAN": 0.02, "HSE06": 0.02, "PBEsol": 0.02}, "agreement_between_methods": "The three methods agree that it's within 0.1 eV of zero. They span 0.00 eV.", "parts_in_r²SCAN_eV": {"initial_state": 0.02, "screening": 0.0}, "alignment_and_images_included_in_r²SCAN_eV": 0.0, "reference_sites_in_r²SCAN": [{"neighbours": "7 O at 2.02 to 2.52 Å", "Bader_charge_e": 1.71}]}, {"line": "O 1s", "atom": "O11", "which": "the O whose bonds the defect changes most, or one of several such, which is on or near a site of its own, 2.2 Å from the nearest part of the defect", "neighbours_in_r²SCAN": "2 Zr at 2.10 to 2.23 Å, 1 Hf at 2.17 Å and 1 Mg at 2.26 Å", "Bader_charge_in_r²SCAN_e": -1.38, "against": "the line of O on the same kind of site in the perfect crystal", "shift_eV": {"r²SCAN": -0.73, "HSE06": -0.79, "PBEsol": -0.71}, "shift_from_the_mean_line_of_all_its_sites_eV": {"r²SCAN": -0.5, "HSE06": -0.54, "PBEsol": -0.49}, "agreement_between_methods": "The three methods agree on the sign. They span 0.08 eV, or 11% of their mean size.", "parts_in_r²SCAN_eV": {"initial_state": -0.8, "screening": 0.07}, "alignment_and_images_included_in_r²SCAN_eV": -0.42, "reference_sites_in_r²SCAN": [{"is_this_atom's": true, "share": 0.5, "neighbours": "4 Zr at 2.15 to 2.27 Å", "Bader_charge_e": -1.36, "shift_from_the_mean_eV": 0.22}, {"share": 0.5, "neighbours": "3 Zr at 2.05 to 2.16 Å", "Bader_charge_e": -1.3, "shift_from_the_mean_eV": -0.22}]}], "structure_in_r²SCAN": {"shape": "One Hf lies on a 7-fold site of Zr, with 7 O at 2.08 to 2.27 Å. One Mg lies on a 7-fold site of Zr, with 7 O at 2.02 to 2.52 Å. Those two atoms are 3.43 Å apart.", "largest_force_eV_per_Å": 0.03, "triplet_above_the_closed_shell_at_this_structure_and_k_point_eV": 4.23, "nearest_and_most_shifted_atoms": {"columns": "atom, x, y and z (Å from the defect's middle), Bader charge (e), and initial-state shift (eV; Hf 4f, Mg 2p, O 1s and Zr 3d) from its own site in the perfect crystal, or for one of the defect's own atoms from its reference", "rows": ["Hf1 -1.345 -0.180 1.050 +2.65 -0.36", "Mg2 1.345 0.180 -1.050 +1.71 +0.02", "O3 3.037 -0.900 -0.800 -1.32 -0.82", "O4 -2.576 -1.678 1.813 -1.31 -0.36", "O5 -3.106 0.906 0.799 -1.31 -0.34", "O6 2.451 1.749 -1.863 -1.32 -0.84", "O7 0.148 -1.356 0.122 -1.36 -0.62", "O8 2.066 0.926 0.822 -1.32 -0.75", "O9 -2.170 -0.870 -0.803 -1.30 -0.35", "O10 -0.729 1.281 2.497 -1.36 -0.31", "O11 -0.336 1.351 -0.108 -1.38 -0.80", "O12 0.599 -1.242 -2.553 -1.38 -0.73", "O13 -0.245 -1.237 2.728 -1.36 -0.30", "O14 0.045 1.371 -2.851 -1.35 -0.79", "Zr15 3.724 -0.198 1.049 +2.65 -0.48", "Zr16 -3.869 0.244 -1.107 +2.65 -0.29", "Zr17 4.178 -2.342 -1.530 +2.63 -0.50"]}, "references": {"Hf_Zr(0)": "One Hf lies on a 7-fold site of Zr, with 7 O at 2.04 to 2.25 Å.", "Mg_Zr(-2)": "One Mg lies on a 7-fold site of Zr, with 7 O at 2.02 to 2.52 Å."}, "primitive_cell_Å": ["5.1534 0.0000 -0.0098", "0.0000 5.2249 0.0000", "-0.8617 0.0000 5.2606"], "supercell_matrix": [[-1, -2, -1], [1, -2, 1], [-2, 1, 1]], "nearest_image_Å": 12.5}, "run_times": ["r²SCAN relaxation in VASP, with core levels and a triplet's single point, 3 runs (144 atoms): 529 to 1,024 s each on 16 vCPUs (AMD EPYC).", "r²SCAN relaxation of the perfect cell in VASP, with core levels and Bader charges (144 atoms): 405 s on 16 vCPUs (AMD EPYC).", "r²SCAN single point in VASP, and its Bader charges in critic2, 4 runs (144 atoms): 195 to 312 s each on 16 vCPUs (AMD EPYC, Intel Xeon).", "r²SCAN single points without a core hole and with each, in VASP, from a semilocal warm-up, 4 runs (144 atoms): 358 to 790 s each on 16 vCPUs (AMD EPYC, Intel Xeon).", "HSE06 single point without a core hole, in VASP, from a semilocal warm-up, 4 runs (144 atoms): 838 to 1,439 s each on 16 vCPUs (AMD EPYC).", "HSE06 single point with a core hole, in VASP, from a semilocal warm-up, 7 runs (144 atoms): 1,121 to 1,467 s each on 16 vCPUs (AMD EPYC, Intel Xeon).", "PBEsol single points without a core hole and with each, in VASP, from a semilocal warm-up, 4 runs (144 atoms): 213 to 527 s each on 16 vCPUs (AMD EPYC, Intel Xeon).", "PBEsol single point without a core hole, in VASP, from a semilocal warm-up (144 atoms): 140 s on 16 vCPUs (AMD EPYC)."]}